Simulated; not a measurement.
{"material": "amorphous In₅₆Sn₃₇Ge₇ oxide", "nominal_atomic_percent": {"Ge": 2.57, "In": 20.59, "O": 63.24, "Sn": 13.6}, "how_its_cells_were_made": "The learned potential PET-MAD-S 1.6 cooled 6 melts of about 99 atoms (starting temperature 3600 to 3800 K) at 79 to 84 K/ps, with its pressure corrected to DFT's, to 45% of their starting temperature, and then to 300 K in a few ps. VASP, in r²SCAN+rVV10 without spin, then relaxed each glass's atoms and volume at 0 K. Springs kept the hot anions from pairing. So fast a quench leaves more disorder than a real glass has, and the composition may really crystallise or unmix.", "cell": "Number 4 of 6. One cell's values scatter about the glass's.", "atoms_in_the_cell": {"Ge": 2, "In": 22, "O": 65, "Sn": 14}, "structure": {"method": "A learned potential's quench, last relaxed in r²SCAN+rVV10 by our DFT code.", "cubic_cell_side_angstrom": 11.009, "positions_angstrom": {"Ge": [[9.76, 9.95, 1.5], [7.64, 1.18, 9.26]], "In": [[2.01, 0.02, 0.57], [5.65, 1.13, 0.99], [3.56, 3.12, 0.71], [8.75, 1.66, 3.41], [3.31, 8.58, 4.41], [10.26, 7.95, 4.48], [6.69, 6.8, 8.91], [6.67, 10.31, 3.21], [3.61, 0.9, 4.25], [3.43, 1.58, 8.87], [9.05, 4.66, 3.08], [5.66, 3.18, 3.73], [1.25, 6.25, 6.6], [5.86, 0.37, 6.57], [1.63, 7.53, 9.85], [4.32, 8.78, 8.09], [9.67, 8.46, 8.0], [6.93, 4.71, 0.46], [0.44, 2.89, 6.7], [6.86, 6.77, 2.83], [1.99, 4.04, 3.73], [10.77, 0.71, 9.73]], "O": [[6.37, 0.29, 10.17], [10.69, 7.47, 6.44], [3.49, 6.57, 10.51], [5.99, 6.7, 0.95], [10.6, 7.36, 9.4], [8.03, 2.72, 10.01], [5.79, 9.28, 6.63], [4.21, 2.01, 2.55], [1.33, 7.65, 3.95], [7.6, 8.52, 3.78], [9.27, 2.96, 1.79], [3.09, 7.03, 5.8], [2.2, 8.68, 8.06], [5.56, 1.86, 8.27], [8.79, 6.27, 4.53], [2.22, 10.38, 5.34], [10.5, 9.94, 4.96], [2.58, 8.94, 0.27], [10.47, 1.47, 5.41], [8.1, 10.6, 1.5], [0.79, 1.84, 0.32], [4.02, 4.3, 7.16], [7.88, 3.76, 7.62], [3.94, 10.82, 7.67], [7.78, 0.31, 4.86], [8.59, 5.99, 1.55], [0.09, 4.57, 2.94], [5.62, 7.05, 4.65], [8.61, 3.43, 4.72], [8.85, 8.48, 0.52], [6.28, 4.53, 5.75], [0.69, 6.92, 0.74], [3.5, 7.75, 2.42], [0.02, 10.16, 0.28], [5.1, 1.88, 5.37], [10.5, 4.65, 10.67], [1.78, 1.87, 3.94], [1.9, 10.26, 2.61], [3.18, 3.49, 9.69], [8.55, 9.15, 6.41], [5.62, 3.19, 0.54], [4.75, 10.14, 4.13], [8.83, 0.0, 9.85], [7.67, 6.62, 6.98], [5.73, 9.63, 1.26], [3.99, 4.54, 4.1], [5.43, 8.51, 9.9], [1.88, 5.87, 8.5], [4.86, 6.76, 7.73], [2.02, 1.6, 7.15], [10.46, 8.65, 2.49], [8.25, 5.64, 9.92], [3.74, 1.07, 0.01], [7.79, 0.79, 7.5], [5.75, 4.86, 9.28], [7.83, 8.53, 9.06], [1.38, 4.41, 5.67], [10.16, 4.75, 7.25], [6.74, 1.46, 2.76], [10.69, 10.46, 7.71], [10.44, 2.39, 8.52], [10.26, 0.4, 2.63], [6.81, 4.63, 2.75], [2.08, 4.08, 1.6], [1.78, 0.18, 9.38]], "Sn": [[9.36, 4.0, 9.06], [5.91, 3.64, 7.58], [7.31, 9.55, 10.74], [0.16, 3.49, 1.19], [8.45, 4.93, 6.07], [7.05, 8.07, 5.71], [1.47, 8.22, 2.04], [1.79, 10.58, 7.38], [9.27, 0.01, 6.21], [4.52, 5.67, 5.68], [4.46, 8.01, 0.65], [9.76, 6.69, 0.09], [3.72, 5.29, 8.97], [0.68, 0.2, 4.04]]}}, "density": {"method": "The volume that VASP's r²SCAN+rVV10 gave after the learned potential's quench.", "known_error": "It was 4% from the measured density (root mean square) in 45 oxide glasses and dense films.", "g_per_cm3": 6.69}, "thermal_conductivity": {"method": "Calculated by the harmonic theory of Allen and Feldman, in r²SCAN+rVV10 without spin, by our plane-wave PAW DFT code. That relaxed the cell's atoms again at its volume, to 0.003 eV/Å, and found its force constants by perturbation theory, at 500 eV and Γ. They were interpolated to 4×4×4 wavevectors, with the long-ranged forces of the Born charges. A mode's diffusivity sums its couplings to the others by the heat flux, and we gave that sum's delta function a Gaussian's standard deviation of 1 meV, which is four spacings of the lower half of the modes. The modes have Bose–Einstein statistics, and the structure is frozen at every temperature. Anharmonicity, the long free paths of sound waves, any electrons' heat and a film's interfaces are left out.", "known_error": "It usually reads low, and it failed its check on films. For about 55 bulk oxide glasses at room temperature, it gave a median 0.8 of the measured value, and 0.65 to 1.1 for eight in ten. About a quarter of those were measured as diffusivities, which we multiplied by our own heat capacities. For 19 oxide and nitride films the median was 0.8 too, but that range was 0.5 to 1.6, and it predicted the changes between one laboratory's films no better than assuming none. In–Zn and In–Ga–Zn oxides read 0.45 to 0.75, and no oxide of Hf or Zr could be checked. Other temperatures are nearly unchecked, and the cold values can be much lower still, as Si₃N₄'s was at 100 K.", "at_300_k_w_per_m_k": 0.754, "along_x_y_and_z_at_300_k_w_per_m_k": [0.774, 0.724, 0.765], "by_temperature_w_per_m_k": {"100 K": 0.424, "150 K": 0.556, "200 K": 0.647, "250 K": 0.71, "300 K": 0.754, "400 K": 0.808, "500 K": 0.837, "600 K": 0.854}}, "dielectric_response": {"method": "Perturbation theory in r²SCAN+rVV10 by our DFT code, on a shifted 2×2×2 mesh, with the ions' part from the harmonic modes at Γ. One soft mode can dominate that part in a cell.", "known_error": "These weren't themselves checked against measurements. In 356 oxide cells both constants were a median 2% above those of a method in VASP, whose static constant erred by about 25% against measured oxides. That one was 1.6 to 1.8 times too high for five of nine films with much La or Zr, and only 0.4 to 0.6 of the four highest measured constants, those of Nb₂O₅, SrTa₂O₆, LaLuO₃ and a bismuth borate.", "electronic_dielectric_constant": 4.34, "static_dielectric_constant": 14.8, "mean_born_charges_e": {"Ge": 3.66, "In": 3.33, "O": -2.11, "Sn": 4.04}}, "run_times": ["r²SCAN+rVV10 relaxation, perturbation theory with a field and Allen–Feldman sums in our DFT code (103 atoms): 734 s on 16 vCPUs (AMD EPYC)."]}